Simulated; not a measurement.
{"formula": "Li5Ni3Sn2O10", "space_group": "P-1", "property": "Bader charges", "method": {"name": "r²SCAN+U (U = 2.4 eV on Ni), with Bader's analysis of the density", "program": "our DFT code", "known_error": "In our tests on over 100 crystals, our DFT code's and VASP's mean charges of an element differed by 0.01 e in the median, and by about 0.3 e at most, in perchlorates, where our DFT code's match a calculation with all the electrons."}, "notes": ["Sites are numbered by element in the order of the structure's list, and are given only where an element's atoms differ by 0.05 e or more.", "A Bader charge is not an oxidation state: in a salt it's usually smaller, and in an alloy it also counts how the atoms share the space.", "Our own script averages the atoms' charges, and gives any maximum of the density on a bond between two like atoms of a non-metal or metalloid to those atoms.", "The values leave out spin–orbit coupling.", "The remaining notes are on the crystal's structure and ground state.", "In our tests on oxides of divalent Mn or Ni, the gap in r²SCAN with a U was mostly too narrow, by up to 1.8 eV.", "r²SCAN+U can choose the wrong magnetic order, or give one to a crystal that really has none."], "caution": "The crystal's structure or ground state is in some doubt; see the notes after the results.", "values": {"mean_charges_e": {"Li": 0.9, "Ni": 1.33, "Sn": 2.5, "O": -1.35}, "charges_of_unlike_sites_e": {"Ni1": 1.41, "Ni2": 1.29, "O1": -1.43, "O2": -1.28, "O3": -1.29, "O4": -1.43, "O5": -1.34}, "mean_basin_volumes_Å3": {"Li": 3.0, "Ni": 8.3, "Sn": 9.6, "O": 12.9}}, "structure": {"cell": {"a": 5.149, "b": 5.156, "c": 7.907, "alpha": 108.06, "beta": 101.22, "gamma": 100.85}, "sites": [["Li", "1a", 0, 0, 0], ["Li", "2i", 0.0812, 0.2046, 0.703], ["Li", "2i", 0.2723, 0.5827, 0.0972], ["Ni", "1f", 0.5, 0, 0.5], ["Ni", "2i", 0.2005, 0.3968, 0.4001], ["Sn", "2i", 0.3949, 0.7921, 0.8011], ["O", "2i", 0.0428, 0.6039, 0.8377], ["O", "2i", 0.1713, 0.801, 0.5523], ["O", "2i", 0.2795, 0.0147, 0.2768], ["O", "2i", 0.3576, 0.1866, 0.955], ["O", "2i", 0.4471, 0.4088, 0.6451]], "relaxed_in": "r²SCAN+U (U = 2.4 eV on Ni)", "starting_structure": "a calculated one from the Alexandria database"}, "ground_state": {"method": "r²SCAN+U", "program": "our DFT code", "energy_above_hull_meV_per_atom": 20, "magnetic_order": "ferromagnetic", "kind_of_order_is_decided_in_this_method": false}, "notes_on_the_results": {"notes": ["The remaining notes are on the crystal's structure and ground state.", "The magnetic order is undecided, since the lowest states are too close to rank with confidence.", "The gap depends on the order: in r²SCAN+U and on the same k-points, another state, with opposed spins and no net moment, has a gap that is 0.10 eV wider."]}, "run_times": {"this_property": ["Our DFT code, r²SCAN+U single point with Bader charges (20 atoms, 240 k-points, spin-polarised): 62 s on 16 vCPUs (Intel Xeon)."]}}